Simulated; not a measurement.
{"material": "amorphous Ge₂₇Ag₁₈Te₃₀Se₂₅", "nominal_atomic_percent": {"Ag": 18.0, "Ge": 27.0, "Se": 25.0, "Te": 30.0}, "how_its_cells_were_made": "The learned potential PET-MAD-S 1.6 cooled 6 melts of about 100 atoms (starting temperature 1000 K) at 7.7 to 7.9 K/ps, under 1 GPa and with its pressure corrected to DFT's, to 45% of their starting temperature, and then to 300 K in a few ps. VASP, in r²SCAN+rVV10 without spin, then relaxed each glass's atoms and volume at 0 K. The melts were cooled under a load, which was chosen to bring six trial glasses near their measured densities. So fast a quench leaves more disorder than a real glass has, and the composition may really crystallise or unmix.", "cell": "Number 4 of 6. One cell's values scatter about the glass's.", "atoms_in_the_cell": {"Ag": 18, "Ge": 27, "Se": 25, "Te": 30}, "structure": {"method": "A learned potential's quench, last relaxed in r²SCAN+rVV10 by our DFT code.", "cubic_cell_side_angstrom": 14.013, "positions_angstrom": {"Ag": [[7.89, 13.81, 5.76], [0.41, 3.16, 12.95], [7.28, 8.16, 9.27], [0.79, 0.61, 7.24], [13.42, 9.49, 2.07], [2.24, 2.02, 2.57], [10.85, 4.4, 5.8], [10.71, 10.59, 7.5], [9.3, 1.14, 11.79], [7.77, 10.92, 11.86], [13.11, 8.73, 5.35], [6.31, 8.71, 2.29], [12.08, 10.72, 12.34], [13.62, 6.39, 6.98], [3.57, 1.18, 7.2], [10.7, 12.67, 0.11], [4.41, 9.02, 4.31], [12.83, 0.27, 13.25]], "Ge": [[10.74, 5.77, 9.46], [10.03, 8.36, 4.25], [1.27, 5.66, 2.59], [7.8, 4.45, 13.46], [11.46, 12.83, 6.37], [6.51, 3.78, 6.19], [0.76, 7.66, 9.4], [0.67, 7.28, 12.85], [0.44, 12.99, 9.41], [5.55, 11.06, 8.38], [2.87, 4.42, 8.17], [2.6, 10.0, 0.65], [4.36, 12.01, 12.22], [1.35, 12.17, 13.98], [9.46, 7.75, 12.25], [8.75, 5.21, 3.37], [5.85, 0.61, 4.38], [12.23, 0.1, 9.86], [6.43, 4.68, 2.65], [5.85, 0.61, 10.37], [4.19, 5.59, 0.08], [9.13, 6.26, 6.77], [5.02, 12.01, 2.63], [10.39, 2.4, 1.6], [0.19, 10.51, 6.7], [8.15, 0.74, 9.32], [3.66, 8.04, 6.48]], "Se": [[5.95, 0.08, 2.0], [6.46, 13.35, 12.33], [9.73, 4.66, 0.95], [5.31, 3.11, 4.19], [8.05, 3.33, 11.44], [2.24, 4.21, 0.79], [8.4, 5.63, 9.03], [4.96, 10.65, 0.54], [6.05, 3.38, 0.68], [5.05, 3.31, 8.0], [2.96, 7.93, 13.38], [1.49, 2.58, 8.77], [0.19, 9.08, 11.4], [8.61, 7.52, 2.53], [9.16, 0.79, 0.5], [6.92, 6.02, 5.59], [13.92, 12.79, 5.66], [9.35, 9.25, 10.42], [2.08, 9.47, 2.89], [11.5, 0.9, 7.68], [5.13, 7.06, 8.16], [0.17, 12.41, 11.88], [3.32, 0.64, 4.62], [13.09, 10.96, 8.83], [9.98, 2.3, 3.99]], "Te": [[7.03, 6.9, 12.89], [4.65, 2.69, 11.45], [13.21, 12.26, 1.4], [2.26, 1.35, 11.81], [4.55, 6.52, 2.62], [11.75, 7.9, 8.36], [8.58, 10.87, 0.5], [6.5, 10.79, 4.32], [11.34, 10.49, 3.77], [13.3, 6.91, 1.01], [2.1, 5.77, 6.04], [8.65, 8.97, 6.44], [11.94, 6.52, 4.24], [12.08, 2.2, 11.43], [2.59, 12.18, 3.66], [10.31, 12.68, 11.12], [4.04, 13.2, 9.1], [0.67, 5.29, 11.16], [8.57, 2.37, 7.04], [2.42, 9.85, 8.06], [10.67, 9.14, 0.1], [13.98, 3.43, 3.64], [5.36, 9.85, 10.85], [8.04, 12.35, 8.15], [12.31, 4.16, 8.18], [10.21, 13.59, 4.06], [13.01, 2.29, 1.26], [2.88, 0.26, 0.35], [3.35, 6.33, 10.03], [11.22, 5.87, 11.97]]}}, "density": {"method": "The volume that VASP's r²SCAN+rVV10 gave after the learned potential's quench.", "known_error": "It was about 4% under the measured density in 32 chalcogenide glasses and films.", "g_per_cm3": 5.86}, "thermal_conductivity": {"method": "Calculated by the harmonic theory of Allen and Feldman, in r²SCAN+rVV10 without spin, by our plane-wave PAW DFT code. That relaxed the cell's atoms again at its volume, to 0.003 eV/Å, and found its force constants by perturbation theory, at 420 eV and Γ. They were interpolated to 4×4×4 wavevectors. The long-ranged forces of the Born charges are left out in this cell, where the filled and empty levels at that k-point, which may be a defect's, lie within 0.5 eV, and the levels there are smeared by 0.05 eV. A mode's diffusivity sums its couplings to the others by the heat flux, and we gave that sum's delta function a Gaussian's standard deviation of 0.33 meV, which is four spacings of the lower half of the modes. The modes have Bose–Einstein statistics, and the structure is frozen at every temperature. Anharmonicity, the long free paths of sound waves, any electrons' heat and a film's interfaces are left out.", "known_error": "It usually reads low, and it failed its check on changes. For about 35 chalcogenide glasses and films at room temperature, it gave a median of about 0.75 of the measured value, and 0.6 to 1.15 for eight in ten. Most bulk selenides read about 0.7, as did Ge₂Sb₂Te₅, the best-measured film, while one laboratory's films and two Te-rich glasses mostly read high. It followed the changes among bulk Ge–Ga–Se glasses, but among like tellurides it did worse than assuming none. Other temperatures are unchecked, and many such glasses soften or crystallise below 600 K.", "at_300_k_w_per_m_k": 0.169, "along_x_y_and_z_at_300_k_w_per_m_k": [0.163, 0.182, 0.162], "by_temperature_w_per_m_k": {"100 K": 0.156, "150 K": 0.164, "200 K": 0.167, "250 K": 0.168, "300 K": 0.169, "400 K": 0.17, "500 K": 0.17, "600 K": 0.171}}, "run_times": ["r²SCAN+rVV10 relaxation, perturbation theory and Allen–Feldman sums in our DFT code (100 atoms): 3,734 s on 16 vCPUs (AMD EPYC)."]}